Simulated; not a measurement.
{"formula": "SrRhF6", "space_group": "R-3", "property": "effective masses", "method": {"name": "r²SCAN without spin–orbit coupling or phonons, as the bare bands' conductivity masses, averaged over each edge's carriers at 300 K", "program": "The DFT code and BoltzTraP2 26.3.1", "known_error": "We have no test on magnets or on bands as narrow as its electrons' and holes', whose masses depend strongly on the functional, and whose real carriers often hop as small polarons."}, "notes": ["A carrier's mass is the harmonic mean over directions.", "The distance to the next band is the least at one k-point, among the states within 0.1 eV of the edge.", "A density-of-states mass is that of one band with both spins which would hold as many carriers.", "The moments are held in their order, which a real crystal may have lost at 300 K. Another order, even of nearly the same energy, can halve or double a heavy mass.", "Coordinates of k are in the reciprocal axes of the conventional cell.", "The remaining notes are on the crystal's structure and ground state.", "r²SCAN can choose the wrong magnetic order, or give one to a crystal that really has none."], "caution": "Some of these results are doubtful; see the notes after them.", "structure": {"cell": {"a": 5.316, "c": 15.145}, "sites": [["Sr", "3a", 0, 0, 0], ["Rh", "3b", 0, 0, 0.5], ["F", "18f", 0.0284, 0.3039, 0.4254]], "relaxed_in": "r²SCAN", "starting_structure": "a calculated one from the Alexandria database"}, "values": {"electron_mass_mₑ": 9.0, "electron_masses_by_direction_mₑ": {"in the ab plane": 9.7, "along c": 7.8}, "electron_density_of_states_mass_mₑ": 4.1, "effective_density_of_conduction_states_at_300_K_per_cm3": 2.1e+20, "conduction_bottom_at": "Γ", "distance_to_the_next_conduction_band_of_its_spin_eV": 2.56, "distance_to_the_conduction_bottom_of_the_other_spin_eV": 2.35, "hole_mass_mₑ": 11, "hole_masses_by_direction_mₑ": {"in the ab plane": 11, "along c": 13}, "hole_density_of_states_mass_mₑ": 13, "effective_density_of_valence_states_at_300_K_per_cm3": 1.2e+21, "valence_top_at": "zone-boundary point k = (0.5, 0, 0.5)", "distance_to_the_next_valence_band_of_its_spin_eV": 0.0, "distance_to_the_valence_top_of_the_other_spin_eV": 0.34}, "ground_state": {"method": "r²SCAN", "program": "dft", "energy_above_hull_meV_per_atom": 36, "magnetic_order": "ferromagnetic", "kind_of_order_is_decided_in_this_method": false}, "notes_on_the_results": {"notes": ["The gap of these bands, 0.37 eV, is well under HSE06's, 2.24, so their edges may be other states than the real ones, or have other shapes.", "The remaining notes are on the crystal's structure and ground state.", "The crystal lies 36 meV per atom above another structure of this formula, one built by analogy with a form of BaIrF₆, in space group R-3 too but with its atoms arranged differently.", "Another structure of this formula, one from the Materials Project in space group R-3m, lies 30 meV per atom below the crystal.", "The magnetic order is undecided, since the lowest states are too close to rank with confidence.", "The gap depends on the order: in r²SCAN and on the same k-points, another state, with opposed spins and no net moment, has a gap that is 0.13 eV wider.", "Without a U, the gap in r²SCAN of a compound with moments on an open d shell can be several times too narrow.", "The ground state leaves out spin–orbit coupling, which is strong on Rh, and can change or remove the moments, and with them the order and any gap."]}, "run_times": {"this_property": ["r²SCAN single point with band energies, 4 runs (8 atoms, 400 k-points, spin-polarised): from 9 s (bands at 78 k-points) to 20 s (bands at 320 k-points) on 16 vCPUs (AMD EPYC), summing to 68 s.", "BoltzTraP2, band interpolation and Boltzmann transport (8 atoms, 5 bands, 345 irreducible k-points): 7 s on 4 vCPUs (Intel Xeon).", "Together these used 19 vCPU-minutes."]}}